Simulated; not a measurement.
{"formula": "Ca2YZn4Ge4", "space_group": "Immm", "property": "plasma frequency and Fermi velocity", "method": {"name": "r²SCAN", "program": "The DFT code and BoltzTraP2 26.3.1", "known_error": "In our tests on 28 metals, its plasma frequencies missed the measured ones by 13% in the median and were mostly too high, most of all in the magnets Fe and FeSn, at 1.7 and 2.6 times the measured."}, "notes": ["BoltzTraP2 interpolated the bands from 8385 irreducible k-points. The sums over the Fermi surface are at 300 K, without spin–orbit coupling. The plasma frequency is Drude's, unscreened. All electrons are taken to have one mean free path λ, which isn't calculated. Correlations that make electrons heavier are left out."], "structure": {"cell": {"a": 4.153, "b": 4.18, "c": 25.228}, "sites": [["Ca", "4i", 0, 0, 0.3545], ["Y", "2b", 0, 0.5, 0.5], ["Zn", "4i", 0, 0, 0.0946], ["Zn", "4j", 0.5, 0, 0.2504], ["Ge", "4i", 0, 0, 0.1908], ["Ge", "4j", 0.5, 0, 0.452]], "relaxed_in": "r²SCAN", "starting_structure": "a calculated one from the Open Quantum Materials Database"}, "values": {"plasma_frequency_eV": 3.55, "rms_fermi_velocity_1e5_m_per_s": 5.52, "resistivity_times_mean_free_path_1e-16_ohm_m2": 23.0, "lowest_plasma_frequency_eV": 2.19, "highest_plasma_frequency_eV": 4.09, "resistivity_times_mean_free_path_along_best_axis_1e-16_ohm_m2": 16.9, "resistivity_times_mean_free_path_along_worst_axis_1e-16_ohm_m2": 54.7}, "ground_state": {"method": "r²SCAN", "program": "dft", "energy_above_hull_meV_per_atom": 22, "magnetic_order": "none"}, "notes_on_the_results": {"notes": ["The plasma frequency is 4.09 eV along a, 4.03 along b and 2.19 along c, with a root mean square of 3.55. On their own k-mesh, these sums have 0.32 states per eV and atom at the Fermi level.", "The resistivity times λ is 16.9 × 10⁻¹⁶ Ω m² along a, 18.9 along b and 54.7 along c, with a harmonic mean of 23.0."]}, "run_times": {"this_property": ["r²SCAN single point with band energies, 15 runs (11 atoms, 200 k-points): from 8 s (bands at 75 k-points) to 53 s (bands at 2,096 k-points) on 16 vCPUs (AMD EPYC), summing to 6.8 min.", "BoltzTraP2, band interpolation and Boltzmann transport, 5 runs (11 atoms, 4 bands): from 3 s (75 irreducible k-points) to 52 s (2,932 irreducible k-points) on 4 vCPUs (AMD EPYC), summing to 72 s.", "BoltzTraP2, band interpolation and Boltzmann transport (11 atoms, 4 bands, 8,385 irreducible k-points): 4.6 min on 32 vCPUs (AMD EPYC).", "Together these used 4.3 vCPU-hours."]}}